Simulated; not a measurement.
{"formula": "Sr4FeRuO8", "space_group": "Cmmm", "property": "lattice thermal conductivity", "of": {"temperature_K": 600}, "method": {"name": "the phonons' Boltzmann equation with three-phonon, four-phonon and isotope scattering but none by spins, and wave-like tunnelling between branches, on forces from r²SCAN+U", "program": "The DFT code, phono3py 4.13 and FourPhonon 1.3, with our own scripts for the force constants", "known_error": "In our test of r²SCAN near 300 K on 7 crystals with such strongly damped phonons, it was typically a factor of 1.4 from the measured value, and mostly too low. None of those was a metal or a magnet, or held hydrogen."}, "notes": ["Fe and Ru are ordered here on sites with like surroundings, over which a real sample may mix them at random. The conductivity is the ordered model's. Scattering by disorder is left out, so the disordered alloy's may be several times lower, above all where it mixes unlike masses.", "The conductivity is a mean over directions, for the perfect lattice as it is at 0 K, whether or not that survives to this temperature.", "The force constants were fitted to the forces in 50 randomly displaced supercells, with Born charges found by perturbation theory with PBEsol+U, on the crystal as relaxed in that, with a U of 3.5 eV on Fe and 3.5 eV on Ru.", "The strongest bonds set the cubic forces' share, which says little of a loosely held atom.", "The carriers' medians are weighted by the heat that each mode carries, and that of the free path needn't be the product of the other two. These medians follow whichever modes still carry the heat, so more scattering can raise them.", "Branches are counted from the lowest at each wavevector.", "The phonons' mesh has 486 wavevectors, and a listed mode's share of the heat is that of all its equivalent wavevectors together. The modes nearest Γ also stand for the longer waves that the mesh misses, so their shares, and those of the lowest frequencies, depend on the mesh. The four-phonon rates are sampled at random, so the lifetime and share of a mode that is scattered mostly that way can be far off.", "Tunnelling between branches is in the conductivity, and is left out of the shares of the heat and of the medians.", "An element's sites are numbered in the order in which the structure lists them.", "The heat capacity and the diffusivity too are the vibrations' alone.", "Wavevectors q are in the reciprocal axes of the conventional cell. After ≡ comes the shortest equivalent one.", "The remaining notes are on the crystal's structure and ground state.", "r²SCAN+U can choose the wrong magnetic order, or give one to a crystal that really has none."], "caution": "Some of these results are doubtful; see the notes after them.", "structure": {"cell": {"a": 5.532, "b": 12.564, "c": 5.535}, "sites": [["Sr", "4i", 0, 0.3545, 0], ["Sr", "4j", 0, 0.1439, 0.5], ["Fe", "2a", 0, 0, 0], ["Ru", "2c", 0.5, 0, 0.5], ["O", "4i", 0, 0.161, 0], ["O", "4j", 0, 0.3412, 0.5], ["O", "8o", 0.2532, 0, 0.2551]], "relaxed_in": "r²SCAN+U (U = 2.5 eV on Fe)", "starting_structure": "a calculated one from the Materials Project"}, "values": {"conductivity_W_per_m_K": 2.1, "conductivity_by_axis_W_per_m_K": {"a": 2.2, "b": 1.9, "c": 2.2}, "isotopically_pure_conductivity_W_per_m_K": 2.1, "conductivity_in_100_nm_grains_W_per_m_K": 1.9, "conductivity_by_axis_within_one_100_nm_grain_W_per_m_K": {"a": 2.0, "b": 1.7, "c": 2.0}, "frequency_below_which_heat_is_carried_in_100_nm_grains_cm-1": {"50%": 74, "90%": 347}, "percent_of_heat_by_the_lowest_three_branches_in_100_nm_grains": 57, "lattice_thermal_diffusivity_mm2_per_s": 0.75, "isochoric_heat_capacity_MJ_per_m3_K": 2.86, "heat_carriers": {"median_free_path_nm": 9.8, "median_speed_km_per_s": 3.3, "median_lifetime_ps": 3.2, "percent_of_heat_capacity_that_carries_half_the_heat": 0.65}, "frequency_below_which_heat_is_carried_cm-1": {"50%": 66, "90%": 317}, "percent_of_heat_by_frequency_cm-1": {"0 to 100": 65, "100 to 200": 18, "200 to 300": 7, "300 to 400": 4, "400 to 500": 1, "500 to 600": 3, "over 600": 2}, "percent_of_heat_by_branch": {"1": 23, "2": 26, "3": 15, "4": 1, "5": 1, "6": 1, "7 to 42": 33}, "modes_that_carry_the_most_heat": [{"branch": 3, "at": "q = (0, 0, 1/9)", "equivalent_wavevectors": 2, "frequency_cm-1": 42, "speed_km_per_s": 6.0, "lifetime_ps": 10, "percent_of_heat": 3.4}, {"branch": 2, "at": "q = (0, 1/3, 0)", "equivalent_wavevectors": 2, "frequency_cm-1": 31, "speed_km_per_s": 3.3, "lifetime_ps": 21, "percent_of_heat": 3.0}, {"branch": 3, "at": "q = (0, 1/3, 1/9)", "equivalent_wavevectors": 4, "frequency_cm-1": 70, "speed_km_per_s": 6.0, "lifetime_ps": 3.9, "percent_of_heat": 2.8}, {"branch": 3, "at": "q = (1/9, 0, 1/9)", "equivalent_wavevectors": 4, "frequency_cm-1": 60, "speed_km_per_s": 5.9, "lifetime_ps": 4.7, "percent_of_heat": 2.7}, {"branch": 1, "at": "q = (0, 0, 1/9)", "equivalent_wavevectors": 2, "frequency_cm-1": 23, "speed_km_per_s": 3.4, "lifetime_ps": 22, "percent_of_heat": 2.4}, {"branch": 3, "at": "q = (1/9, 0, 0)", "equivalent_wavevectors": 2, "frequency_cm-1": 42, "speed_km_per_s": 6.0, "lifetime_ps": 7.2, "percent_of_heat": 2.4}, {"branch": 2, "at": "q = (1/9, 0, 1/9)", "equivalent_wavevectors": 4, "frequency_cm-1": 33, "speed_km_per_s": 3.5, "lifetime_ps": 11, "percent_of_heat": 2.3}, {"branch": 1, "at": "q = (0, 1/3, 0)", "equivalent_wavevectors": 2, "frequency_cm-1": 29, "speed_km_per_s": 3.1, "lifetime_ps": 18, "percent_of_heat": 2.3}], "heat_capacity_weighted_anharmonic_linewidth_percent_of_frequency": 7.8, "cubic_forces_at_classical_thermal_displacements_percent_of_harmonic": 21, "four_phonon_percent_of_heat_carrying_phonons_scattering": 22, "tunnelling_percent_of_conductivity": 27}, "ground_state": {"method": "r²SCAN+U", "program": "dft", "energy_above_hull_meV_per_atom": 0, "magnetic_order": "antiferromagnetic"}, "notes_on_the_results": {"notes": ["The forces are those of the antiferromagnetic state that was calculated, at 0 K. Its spins then have less symmetry than the crystal, so the fit averages the force constants over their domains, and misses the harmonic forces by 3.7%. Heat that the spins carry is left out, and so is their scattering of phonons. That scattering would lower the lattice's part, above all where the spins are disordered. In our test at 300 K, MnF₂, MnO and MnTe, and NiO and Fe₂O₃ with a U, came out at 0.7 to 1.4 times their measured conductivities, but Cr₂O₃ at 3.4 times.", "The conductivity would be 32% higher without four-phonon scattering, and unchanged in the relaxation-time approximation.", "Our own correction for the longest sound waves, which phono3py's mesh samples poorly, gives 11% of the conductivity.", "The grains' walls are taken to scatter every phonon. The conductivity in grains includes 0.58 W/(m K) of tunnelling, which was calculated again with the walls' scattering added to the modes' widths. The values by axis within one grain include tunnelling.", "Tunnelling isn't calculated again for the mean values without four-phonon scattering and with one isotope of each element, but is held at 0.58 W/(m K).", "By the fitted force constants, the lowest optical mode at Γ is 70 cm⁻¹, moving the atoms mostly along c, with 59% of its kinetic energy on O (24% on O1 and 20% on O3) and 41% on Sr (37% on Sr2); and the lowest mode of the waves that double the cell, at the zone-boundary point q = (1, 0, 0) ≡ (0, 1, 0), is 67 cm⁻¹, moving the atoms mostly along c, with 50% of its kinetic energy on Sr (29% on Sr2 and 21% on Sr1), 19% on Ru, 19% on O (13% on O3) and 12% on Fe. A mode can be low because its atoms are heavy, so these shares needn't show which atom is held most loosely.", "At 600 K its phonons are strongly damped. Heat then also shifts their frequencies, which is left out, and can change the value by a third or more.", "A separate calculation of its harmonic spectrum, by frozen waves, found no imaginary mode at its own wavevectors.", "The remaining notes are on the crystal's structure and ground state.", "In its magnetic order, a distortion shifts atoms by up to 0.02 Å, which is averaged out in the structure that is given.", "The crystal has moments on Ru, which has no U, and in our tests on such compounds the gap in r²SCAN+U was typically a third of HSE06's.", "The ground state leaves out spin–orbit coupling, which is strong on Ru, and can change or remove the moments, and with them the order and any gap."]}, "run_times": {"this_property": ["Drawing of randomly displaced supercells: 3 s on 4 vCPUs (Intel Xeon).", "r²SCAN+U single point, 54 runs (spin-polarised): from 30 s (84 atoms, 6 k-points) to 3.0 min (140 atoms, 12 k-points) on 16 vCPUs (AMD EPYC), summing to 64 min.", "PBEsol+U single point (28 atoms, 24 k-points, spin-polarised): 40 s on 4 vCPUs (AMD EPYC).", "PBEsol+U single point, 2 runs (28 atoms, spin-polarised): 24 s (120 k-points) and 32 s (128 k-points) on 16 vCPUs (AMD EPYC).", "PBEsol+U relaxation (28 atoms, 60 k-points, spin-polarised, 7 steps): 32 s on 16 vCPUs (AMD EPYC).", "PBEsol+U single point with band energies, 2 runs (28 atoms, 120 k-points, spin-polarised): 53 s (bands at 41 k-points) and 93 s (bands at 116 k-points) on 16 vCPUs (AMD EPYC).", "PBEsol+U DFPT permittivity and Born charges with their ground state (28 atoms, 120 k-points, further k-points of its own for the field's response, spin-polarised): 4.3 min on 16 vCPUs (AMD EPYC).", "phono3py and FourPhonon, phonon Boltzmann transport with three-phonon scattering and randomly sampled four-phonon processes, after a fit of force constants to given forces (14 atoms, 486 three-phonon q-points): 3.7 min on 16 vCPUs (Intel Xeon).", "Together these used 20 vCPU-hours."]}}